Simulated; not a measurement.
{"formula": "Hg2SiSe4", "space_group": "I-4", "property": "spin–orbit splittings at the band edges", "method": {"name": "r²SCAN with spin–orbit coupling", "program": "dft", "known_error": "In our tests on 11 semiconductors with no atom heavier than tellurium, r²SCAN's split-off energies were typically 5% under the measured ones (in Carrier and Wei, arXiv:cond-mat/0403409), while its gaps are usually too narrow, and its spin splittings have had only one test against measurement (Sakano et al., arXiv:1205.3005)."}, "notes": ["The bands, and so the gap, were made self-consistent with spin–orbit coupling, with no atom moved.", "Coordinates of k are in the reciprocal axes of the conventional cell.", "The remaining notes are on the crystal's structure and ground state.", "Without spin–orbit coupling, a narrow gap in r²SCAN+rVV10 of a compound of Sb, Te, Hg or Tl can be too wide as well as too narrow."], "values": {"r²SCAN_gap_without_the_coupling_eV": 1.18, "r²SCAN_gap_with_the_coupling_eV": 1.13, "valence_top_at": "zone-boundary point k = (0.5, 0.5, 0.5)", "conduction_bottom_at": "Γ", "valence_spin_splitting_meV": 100, "conduction_spin_splitting_meV": 0, "conduction_spin_splitting_coefficient_α_eV_Å": 0.11}, "structure": {"cell": {"a": 5.682, "c": 11.196}, "sites": [["Hg", "2a", 0, 0, 0], ["Hg", "2c", 0, 0.5, 0.25], ["Si", "2b", 0, 0, 0.5], ["Se", "8g", 0.1845, 0.2535, 0.6283]], "relaxed_in": "r²SCAN+rVV10", "starting_structure": "a calculated one from the Open Quantum Materials Database"}, "ground_state": {"method": "r²SCAN+rVV10", "program": "dft", "energy_above_hull_meV_per_atom": 0, "magnetic_order": "none"}, "notes_on_the_results": {"notes": ["Without the coupling, neither edge is a threefold level that lies clear of the other bands, so no split-off energy is given.", "Spins at the valence edge: the band's two branches lie 101 meV apart, with their spins along [0 0 1]. The edge is a valley away from the k-points at which time reversal makes them meet, so it has no linear coefficient.", "Spins at the conduction edge: the band's two branches lie within 1 meV of each other. Near Γ they part by 2αk, with a linear coefficient α of 0.11 eV Å across [0 0 1] and next to nothing along it. The spins turn the opposite way to k as k goes round the point, in Dresselhaus's pattern. Their component along any one axis makes up at most 50% of their squared length, with each direction of k weighted by its splitting squared. Rashba's pattern makes up 0% of the spins' squared length, with the same weights."]}, "run_times": {"this_property": ["r²SCAN single point, 2 runs (7 atoms): 7 s (4×4×4 k-mesh) and 13 s (200 k-points) on 4 vCPUs (Intel Xeon).", "r²SCAN single point with band energies, 2 runs (7 atoms, 4×4×4 k-mesh): 8 s (bands at 7 k-points) and 15 s (bands at 63 k-points) on 4 vCPUs (Intel Xeon).", "r²SCAN+SOC single point with band energies (7 atoms, 4×4×4 k-mesh, with a search for the band edges over many further k-points): 9 s on 16 vCPUs (AMD EPYC).", "Together these used 5.3 vCPU-minutes."]}}